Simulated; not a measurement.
{"formula": "CH5MnO4P", "space_group": "Pnma", "property": "lattice thermal conductivity", "of": {"temperature_K": 300}, "method": {"name": "harmonic phonons by finite displacements in r²SCAN+rVV10", "program": "Our DFT code for the forces and phonopy 4.13 for the interpolation, with our own scripts for the force constants and sums", "known_error": "In our tests of r²SCAN, 11 of 136 crystals with a measured structure had an imaginary mode, and in 7 crystals whose lowest mode was at 20i to 73i cm⁻¹, VASP's lay within 9 cm⁻¹ of it."}, "notes": ["Wavevectors q are in the reciprocal axes of the conventional cell.", "The remaining notes are on the crystal's structure and ground state.", "Without a U, the gap in r²SCAN+rVV10 of a compound with moments on an open d shell can be several times too narrow.", "r²SCAN+rVV10 can choose the wrong magnetic order, or give one to a crystal that really has none."], "structure": {"cell": {"a": 16.972, "b": 5.778, "c": 4.82}, "sites": [["Mn", "4c", 0.2359, 0.25, 0.1777], ["H", "4c", 0.4645, 0.25, 0.0321], ["H", "8d", 0.018, 0.5969, 0.2178], ["H", "8d", 0.1472, 0.116, 0.7302], ["C", "4c", 0.4547, 0.25, 0.8084], ["P", "4c", 0.3513, 0.25, 0.7391], ["O", "4c", 0.1443, 0.25, 0.8525], ["O", "4c", 0.3381, 0.25, 0.4285], ["O", "8d", 0.186, 0.5362, 0.3839]], "relaxed_in": "r²SCAN+rVV10", "starting_structure": "a calculated one from the Materials Project"}, "values": {"conductivity_W_per_m_K": null}, "ground_state": {"method": "r²SCAN+rVV10", "program": "our DFT code", "energy_above_hull_meV_per_atom": 40, "magnetic_order": "antiferromagnetic"}, "notes_on_the_results": {"notes": ["No conductivity was calculated, since the Boltzmann equation needs every phonon to be real.", "There are imaginary modes at 2 of the 8 wavevectors that were calculated. The lowest calculated mode is 41i cm⁻¹ at q = (0, 0, 1/2). It has 58% of its kinetic energy on O, 15% on P, 14% on Mn and 13% on H, and moves the atoms mostly along b. H moves furthest. So the crystal would distort at 0 K, unless zero-point motion prevents it. Heat can make such a structure stable, which harmonic phonons can't show.", "The remaining notes are on the crystal's structure and ground state.", "The crystal's relaxation began in space group Pna2_1 with 48 atoms in the primitive cell, and ended within 0.03 Å of the higher symmetry of space group Pnma."]}, "run_times": {"this_property": ["Our DFT code, r²SCAN+rVV10 single point, 179 runs (spin-polarised): from 33 s (48 atoms, 64 k-points) to 2.0 min (96 atoms, 32 k-points) on 16 vCPUs (AMD EPYC), summing to 3.6 h.", "Our DFT code, PBEsol+U single point (48 atoms, 18 k-points, spin-polarised): 27 s on 4 vCPUs (AMD EPYC).", "Our DFT code, PBEsol+U relaxation, 3 runs (48 atoms, spin-polarised): from 19 s (18 k-points, 2 steps) to 71 s (18 k-points, 17 steps) on 16 vCPUs (AMD EPYC), summing to 2.2 min.", "Our DFT code, PBEsol+U single point with band energies, 3 runs (48 atoms, 100 k-points, spin-polarised): from 39 s (bands at 8 k-points) to 57 s (bands at 43 k-points) on 16 vCPUs (AMD EPYC), summing to 2.5 min.", "Our DFT code, PBEsol+U DFPT permittivity and Born charges with their ground state (48 atoms, 18 k-points, further k-points of its own for the field's response, spin-polarised): 74 s on 16 vCPUs (AMD EPYC).", "phonopy, phonon spectrum and thermal properties from given force constants (48 atoms): 13 s on 4 vCPUs (AMD EPYC).", "phonopy, phonon density of states from given force constants (48 atoms): 4 s on 4 vCPUs (AMD EPYC).", "Together these used 60 vCPU-hours."]}}